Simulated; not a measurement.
{"formula": "TlIn4Cl5", "space_group": "I4/m", "property": "spin–orbit splittings at the band edges", "method": {"name": "r²SCAN with spin–orbit coupling", "program": "dft", "known_error": "In our tests on 11 semiconductors with no atom heavier than tellurium, r²SCAN's split-off energies were typically 5% under the measured ones (in Carrier and Wei, arXiv:cond-mat/0403409), while its gaps are usually too narrow, and its spin splittings have had only one test against measurement (Sakano et al., arXiv:1205.3005)."}, "notes": ["The bands, and so the gap, were made self-consistent with spin–orbit coupling, with no atom moved.", "The crystal has an inversion, which with time reversal keeps every level twofold, so no band's spins are split.", "Coordinates of k are in the reciprocal axes of the conventional cell.", "The remaining notes are on the crystal's structure and ground state.", "Without spin–orbit coupling, the gap in r²SCAN+rVV10 of a halide of Tl or Pb is typically about 10% too narrow."], "structure": {"cell": {"a": 10.01, "c": 6.322}, "sites": [["Tl", "2a", 0, 0, 0], ["In", "8h", 0.2012, 0.399, 0], ["Cl", "2b", 0, 0, 0.5], ["Cl", "8h", 0.0931, 0.6923, 0]], "relaxed_in": "r²SCAN+rVV10", "starting_structure": "a calculated one from the Alexandria database"}, "values": {"r²SCAN_gap_without_the_coupling_eV": 1.57, "r²SCAN_gap_with_the_coupling_eV": 1.5, "valence_top_at": "zone-boundary point k = (0.5, 0, 0.5)", "conduction_bottom_at": "zone-boundary point k = (0.5, 0, 0.5)", "valence_spin_splitting_meV": 0, "valence_spin_splitting_coefficient_α_eV_Å": 0, "conduction_spin_splitting_meV": 0, "conduction_spin_splitting_coefficient_α_eV_Å": 0}, "ground_state": {"method": "r²SCAN+rVV10", "program": "dft", "energy_above_hull_meV_per_atom": 92, "magnetic_order": "none"}, "notes_on_the_results": {"notes": ["Without the coupling, neither edge is a threefold level that lies clear of the other bands, so no split-off energy is given."]}, "run_times": {"this_property": ["r²SCAN single point, 2 runs (10 atoms): 3 s (32 k-points) and 15 s (160 k-points) on 4 vCPUs.", "r²SCAN single point with band energies, 2 runs (10 atoms, 32 k-points): 16 s (bands at 24 k-points) and 21 s (bands at 37 k-points) on 4 vCPUs (Intel Xeon).", "r²SCAN+SOC single point with band energies (10 atoms, 32 k-points, with a search for the band edges over many further k-points): 13 s on 16 vCPUs (Intel Xeon).", "Together these used 7.1 vCPU-minutes."]}}